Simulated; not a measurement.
{"formula": "CaAgF6", "space_group": "C2/m", "property": "orbital make-up of the electronic states", "method": {"name": "r²SCAN, with Löwdin's projections of the states", "program": "our DFT code", "known_error": "In our tests on 61 crystals, our DFT code and VASP agreed within 0.05 eV on a centre and 1 point on a share nine times in ten, but another choice of orbitals often changes a share by 10 to 60% of itself, and typically moves a centre by 0.1 eV, or by 0.3 for an early metal's d and 0.7 for a metal's p."}, "notes": ["Our DFT code projects the states on free atoms' orbitals, made orthogonal by Löwdin's method, and our own script averages over energy, so counts and shares are approximate.", "A shell's centre is the mean energy of the middle 80% of its filled states, over all its element's atoms, and its marks are the means around their 10% and 90% points. Its count includes its share of the bonds, so a formally empty shell has one too.", "What a shell has below the lowest energy that is counted, as in the 2s bands of N, O and F, is left out, so its count can be short.", "Energies are from the valence-band top, and states are counted down to −12 eV. A shell may have gaps between its marks, so its centre is a mean and needn't be a level. Weight in a distant band can pull a mark far out, and the centre too.", "The shares of the highest filled and the lowest empty state are means over any states that are degenerate with them. Those within 0.3 eV can differ, since a flatter band nearby can outweigh that state.", "The rest of the states lies in shells that aren't named, such as most elements' outer s, or in no orbital, as between the atoms. Most metals' empty p shells aren't projected on, so their neighbours' counts and shares take in part of that weight.", "The empty d shell of Ca is projected on for the shares, and not for the counts.", "The d shell of Ca is wide enough to take in part of the neighbours' states, so its weight in the filled states can be too high.", "The remaining notes are on the crystal's structure and ground state.", "r²SCAN can choose the wrong magnetic order, or give one to a crystal that really has none."], "caution": "The crystal's structure or ground state is in some doubt; see the notes after the results.", "structure": {"cell": {"a": 6.376, "b": 6.102, "c": 5.697, "beta": 110.81}, "sites": [["Ag", "2a", 0, 0, 0], ["Ca", "2d", 0, 0.5, 0.5], ["F", "4i", 0.3045, 0, 0.031], ["F", "8j", 0.1107, 0.2072, 0.2983]], "relaxed_in": "r²SCAN", "starting_structure": "a calculated one from the Alexandria database"}, "values": {"filled_shells": {"Ag 4d": {"electrons_per_atom": 8.6, "centre_eV": -4.76, "lower_mark_eV": -6.5, "upper_mark_eV": -1.3}, "F 2p": {"electrons_per_atom": 5.6, "centre_eV": -2.45, "lower_mark_eV": -5.0, "upper_mark_eV": -1.2}}, "shares_within_0.3_eV_of_the_valence_band_top_percent": {"F 2p": 64, "Ag 4d": 33, "Ca 3d": 1, "the rest": 2}, "shares_within_0.3_eV_of_the_conduction_band_bottom_percent": {"F 2p": 57, "Ag 4d": 39, "Ca 3d": 1, "the rest": 3}, "shares_of_the_highest_filled_state_percent": {"F 2p": 67, "Ag 4d": 31, "Ca 3d": 1, "the rest": 2}, "shares_of_the_lowest_empty_state_percent": {"F 2p": 55, "Ag 4d": 41, "Ca 3d": 1, "the rest": 3}}, "ground_state": {"method": "r²SCAN", "program": "our DFT code", "energy_above_hull_meV_per_atom": 49, "magnetic_order": "antiferromagnetic"}, "notes_on_the_results": {"notes": ["The remaining notes are on the crystal's structure and ground state.", "Without a U, the gap in r²SCAN of a compound with moments on an open d shell can be several times too narrow."]}, "run_times": {"this_property": ["Our DFT code, r²SCAN single point with density of states, 2 runs (16 atoms, 147 k-points, 1,014-point k-mesh for the density of states, spin-polarised): 22 to 32 s each on 16 vCPUs (AMD EPYC).", "Of these, the runs added for the analysis of the shells (methods run: r²SCAN) used 5.9 vCPU-minutes.", "Of these, the runs added for the analysis of the band edges (methods run: r²SCAN) used 8.5 vCPU-minutes.", "A calculation may also rest on runs that weren't added for it."]}}